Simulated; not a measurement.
{"formula": "MgNi2Ga2", "space_group": "P-3m1", "property": "plasma frequency and Fermi velocity", "method": {"name": "r²SCAN", "program": "The DFT code and BoltzTraP2 26.3.1", "known_error": "In our tests on 28 metals, its plasma frequencies missed the measured ones by 13% in the median and were mostly too high, most of all in the magnets Fe and FeSn, at 1.7 and 2.6 times the measured."}, "notes": ["BoltzTraP2 interpolated the bands from 336 irreducible k-points. The sums over the Fermi surface are at 300 K, without spin–orbit coupling. The plasma frequency is Drude's, unscreened. All electrons are taken to have one mean free path λ, which isn't calculated. Correlations that make electrons heavier are left out."], "values": {"plasma_frequency_eV": 5.99, "rms_fermi_velocity_1e5_m_per_s": 6.86, "resistivity_times_mean_free_path_1e-16_ohm_m2": 9.6, "lowest_plasma_frequency_eV": 5.82, "highest_plasma_frequency_eV": 6.31, "resistivity_times_mean_free_path_along_best_axis_1e-16_ohm_m2": 9.19, "resistivity_times_mean_free_path_along_worst_axis_1e-16_ohm_m2": 9.82}, "structure": {"cell": {"a": 4.165, "c": 4.772}, "sites": [["Mg", "1a", 0, 0, 0], ["Ni", "2d", "1/3", "2/3", 0.1511], ["Ga", "2d", "1/3", "2/3", 0.6489]], "relaxed_in": "r²SCAN", "starting_structure": "a calculated one from the Alexandria database"}, "ground_state": {"method": "r²SCAN", "program": "dft", "energy_above_hull_meV_per_atom": 71, "magnetic_order": "none"}, "notes_on_the_results": {"notes": ["The plasma frequency is 5.82 eV in the ab plane and 6.31 along c, with a root mean square of 5.99. On their own k-mesh, these sums have 0.42 states per eV and atom at the Fermi level.", "The resistivity times λ is 9.82 × 10⁻¹⁶ Ω m² in the ab plane and 9.19 along c, with a harmonic mean of 9.60."]}, "run_times": {"this_property": ["r²SCAN single point with band energies, 3 runs (5 atoms, 800 k-points): from 11 s (bands at 131 k-points) to 13 s (bands at 320 k-points) on 4 vCPUs (AMD EPYC), summing to 37 s.", "BoltzTraP2, band interpolation and Boltzmann transport, 2 runs (5 atoms, 4 bands): 13 s (131 irreducible k-points) and 16 s (336 irreducible k-points) on 4 vCPUs (Intel Xeon).", "Together these used 4.4 vCPU-minutes."]}}